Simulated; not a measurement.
{"formula": "K2(SH)(SeH)", "space_group": "Pm", "property": "spin–orbit splittings at the band edges", "method": {"name": "r²SCAN with spin–orbit coupling", "program": "dft", "known_error": "In our tests on 11 semiconductors with no atom heavier than tellurium, r²SCAN's split-off energies were typically 5% under the measured ones (in Carrier and Wei, arXiv:cond-mat/0403409), while its gaps are usually too narrow, and its spin splittings have had only one test against measurement (Sakano et al., arXiv:1205.3005)."}, "notes": ["The bands, and so the gap, were made self-consistent with spin–orbit coupling, with no atom moved.", "The remaining notes are on the crystal's structure and ground state.", "The gap in r²SCAN is typically 20 to 30% too narrow, by our tests."], "structure": {"cell": {"a": 4.42, "b": 5.048, "c": 6.714, "beta": 101.01}, "sites": [["K", "1a", 0, 0, 0], ["K", "1b", 0.4809, 0.5, 0.5192], ["H", "1a", 0.6884, 0, 0.3579], ["H", "1b", 0.7553, 0.5, 0.1435], ["Se", "1a", 0.9839, 0, 0.5018], ["S", "1b", 0.4864, 0.5, 0.0099]], "relaxed_in": "r²SCAN", "starting_structure": "a calculated one from the Open Quantum Materials Database"}, "values": {"r²SCAN_gap_without_the_coupling_eV": 3.54, "r²SCAN_gap_with_the_coupling_eV": 3.46, "valence_top_at": "Γ", "conduction_bottom_at": "Γ", "valence_spin_splitting_meV": 0, "valence_spin_splitting_coefficient_α_eV_Å": "under 0.05", "conduction_spin_splitting_meV": 0, "conduction_spin_splitting_coefficient_α_eV_Å": 0.08}, "ground_state": {"method": "r²SCAN", "program": "dft", "energy_above_hull_meV_per_atom": 3, "magnetic_order": "none"}, "notes_on_the_results": {"notes": ["Without the coupling, neither edge is a threefold level that lies clear of the other bands, so no split-off energy is given.", "Spins at the valence edge: the band's two branches lie within 1 meV of each other. Near Γ they have no splitting that is linear in k, or one with a coefficient under 0.05 eV Å. The fit gives about 0.039, which is too small to be resolved here.", "Spins at the conduction edge: the band's two branches lie within 1 meV of each other. Near Γ they part by 2αk, with a linear coefficient α of 0.08 eV Å along [3 0 −2], 0.06 along [0 1 0], and next to nothing at right angles to both. The spins circle round the point at right angles to k, in Rashba's pattern. Their component along any one axis makes up at most 61% of their squared length, with each direction of k weighted by its splitting squared. Rashba's pattern makes up 98% of the spins' squared length, with the same weights."]}, "run_times": {"this_property": ["r²SCAN+SOC single point with band energies (6 atoms, 60 k-points, with a search for the band edges over many further k-points): 29 s on 16 vCPUs (AMD EPYC)."]}}